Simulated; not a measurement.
{"formula": "Sc2Pt2GaAl3", "space_group": "Cm", "property": "Bader charges", "method": {"name": "r²SCAN, with Bader's analysis of the density", "program": "our DFT code", "known_error": "In our tests on over 100 crystals, our DFT code's and VASP's mean charges of an element differed by 0.01 e in the median, and by about 0.3 e at most, in perchlorates, where our DFT code's match a calculation with all the electrons."}, "notes": ["Sites are numbered by element in the order of the structure's list, and are given only where an element's atoms differ by 0.05 e or more.", "A Bader charge is not an oxidation state: in a salt it's usually smaller, and in an alloy it also counts how the atoms share the space.", "Our own script averages the atoms' charges, and gives any maximum of the density on a bond between two like atoms of a non-metal or metalloid to those atoms.", "Electrons between the atoms, as in an electride, count as an atom's unless the density has a maximum there.", "The values leave out spin–orbit coupling."], "structure": {"cell": {"a": 9.753, "b": 4.172, "c": 6.749, "beta": 90.29}, "sites": [["Sc", "2a", 0, 0, 0], ["Sc", "2a", 0.1499, 0, 0.5045], ["Pt", "2a", 0.2812, 0, 0.0009], ["Pt", "2a", 0.8652, 0, 0.5024], ["Ga", "2a", 0.4467, 0, 0.7057], ["Al", "2a", 0.434, 0, 0.3057], ["Al", "2a", 0.7141, 0, 0.202], ["Al", "2a", 0.7146, 0, 0.8036]], "relaxed_in": "r²SCAN", "starting_structure": "a calculated one from the Open Quantum Materials Database"}, "values": {"mean_charges_e": {"Sc": 1.6, "Pt": -3.45, "Ga": -0.32, "Al": 1.34}, "charges_of_unlike_sites_e": {"Pt1": -3.65, "Pt2": -3.25, "Al1": 1.24, "Al2": 1.26, "Al3": 1.52}, "mean_basin_volumes_Å3": {"Sc": 11.5, "Pt": 32.5, "Ga": 18.3, "Al": 10.3}}, "ground_state": {"method": "r²SCAN", "program": "our DFT code", "energy_above_hull_meV_per_atom": 25, "magnetic_order": "none"}, "run_times": {"this_property": ["Our DFT code, r²SCAN single point with Bader charges (8 atoms, 750 k-points): 21 s on 16 vCPUs (AMD EPYC)."]}}